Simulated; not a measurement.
{"formula": "YSc2RhPd2Sn3", "space_group": "Amm2", "property": "band gap", "method": {"name": "HSE06, without phonons or spin–orbit coupling", "program": "dft", "known_error": "In our tests HSE06 closed several narrow gaps, of up to 0.3 eV, and an optical one of 0.75 eV. A zero can also be false where the real crystal has a lower symmetry."}, "values": {"band_gap_eV": 0.0, "band_gap_with_spin_orbit_eV": null}, "structure": {"cell": {"a": 3.613, "b": 13.129, "c": 7.556}, "sites": [["Y", "2a", 0, 0, 0], ["Sc", "4d", 0, 0.1962, 0.4074], ["Rh", "2a", 0, 0, 0.6005], ["Pd", "4e", 0.5, 0.1699, 0.1057], ["Sn", "2b", 0.5, 0, 0.3393], ["Sn", "4e", 0.5, 0.1365, 0.735]], "relaxed_in": "r²SCAN", "starting_structure": "a calculated one from the Open Quantum Materials Database"}, "ground_state": {"method": "r²SCAN", "program": "dft", "energy_above_hull_meV_per_atom": 14, "band_gap_eV": 0.0, "band_gap_with_spin_orbit_eV": 0.0, "magnetic_order": "none"}, "notes_on_the_results": {"notes": ["HSE06 with spin–orbit coupling wasn't run, since so plain a metal would have no gap with it either."]}, "run_times": {"this_property": ["HSE06 single point with band energies (9 atoms, 80 k-points, bands at 10 k-points): 36 s on 16 vCPUs (AMD EPYC)."]}}